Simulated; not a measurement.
{"formula": "Sr2InNpO6", "space_group": "P2_1/c", "property": "orbital make-up of the electronic states", "method": {"name": "r²SCAN+U (U = 1 eV on Np), with Löwdin's projections of the states", "program": "dft", "known_error": "We haven't tested it with a U on an f shell, and without a U another choice of orbitals often changes a share by 10 to 60% of itself, and typically moves a centre by 0.1 eV, or by 0.3 for an early metal's d and 0.7 for a metal's p."}, "notes": ["The DFT code projects the states on free atoms' orbitals, made orthogonal by Löwdin's method, and our own script averages over energy, so counts and shares are approximate.", "A shell's centre is the mean energy of the middle 80% of its filled states, over all its element's atoms, and its marks are the means around their 10% and 90% points. Its count includes its share of the bonds, so a formally empty shell has one too.", "What a shell has below the lowest energy that is counted, as in the 2s bands of N, O and F, is left out, so its count can be short.", "Energies are from the valence-band top, and states are counted down to −12 eV, or −17 for In 5s. A shell may have gaps between its marks, so its centre is a mean and needn't be a level. Weight in a distant band can pull a mark far out, and the centre too.", "The U lowers the filled states of the shell that it acts on and raises the empty ones, so these figures depend on its size.", "In reality the 5f states of Np are much changed by spin–orbit coupling and by correlation, which are left out, so their figures are only a rough guide.", "The shares of the highest filled and the lowest empty state are means over any states that are degenerate with them. Those within 0.3 eV can differ, since a flatter band nearby can outweigh that state.", "The rest of the states lies in shells that aren't named, such as most elements' outer s, or in no orbital, as between the atoms. Most metals' empty p shells aren't projected on, so their neighbours' counts and shares take in part of that weight.", "The empty d shell of Sr is projected on for the shares, and not for the counts.", "The d shells of Sr and Np are wide enough to take in part of the neighbours' states, so their weight in the filled states can be too high.", "These states are calculated without spin–orbit coupling, which would split In 5p.", "The remaining notes are on the crystal's structure and ground state.", "The ground state's moments on neptunium are the spins alone, without the orbital moments that spin–orbit coupling brings. The real moments on neptunium, and their order, may be quite different, or they may vanish.", "With spin–orbit coupling a gap in r²SCAN+U is usually too narrow, so it needn't be nearer the real one than the gap without.", "r²SCAN+U can choose the wrong magnetic order, or give one to a crystal that really has none."], "caution": "The crystal's structure or ground state is in some doubt; see the notes after the results.", "values": {"filled_shells": {"In 5s": {"electrons_per_atom": 0.6, "centre_eV": -6.1, "lower_mark_eV": -11.5, "upper_mark_eV": -4.6}, "In 5p": {"electrons_per_atom": 0.7, "centre_eV": -4.26, "lower_mark_eV": -4.9, "upper_mark_eV": -2.8}, "Np 6d": {"electrons_per_atom": 1.7, "centre_eV": -4.0, "lower_mark_eV": -5.0, "upper_mark_eV": -3.1}, "Np 5f": {"electrons_per_atom": 3.6, "centre_eV": -1.77, "lower_mark_eV": -3.6, "upper_mark_eV": -0.1}, "O 2p": {"electrons_per_atom": 4.9, "centre_eV": -3.01, "lower_mark_eV": -4.7, "upper_mark_eV": -1.8}}, "shares_within_0.3_eV_of_the_valence_band_top_percent": {"Np 5f": 74, "O 2p": 22, "Sr 4d": 2, "the rest": 1}, "shares_within_0.3_eV_of_the_conduction_band_bottom_percent": {"Np 5f": 82, "O 2p": 11, "In 5s": 2, "Sr 4d": 1, "In 5p": 1, "the rest": 3}, "shares_of_the_highest_filled_state_percent": {"Np 5f": 70, "O 2p": 28, "Sr 4d": 1, "the rest": 1}, "shares_of_the_lowest_empty_state_percent": {"Np 5f": 78, "O 2p": 10, "In 5s": 5, "Sr 4d": 1, "In 5p": 1, "the rest": 5}}, "structure": {"cell": {"a": 5.896, "b": 5.959, "c": 10.191, "beta": 125.24}, "sites": [["Sr", "4e", 0.2383, 0.0403, 0.7484], ["In", "2a", 0, 0, 0], ["Np", "2d", 0.5, 0, 0.5], ["O", "4e", 0.1618, 0.2066, 0.4548], ["O", "4e", 0.2445, 0.712, 0.4517], ["O", "4e", 0.344, 0.0292, 0.2539]], "relaxed_in": "r²SCAN+U (U = 1 eV on Np)", "starting_structure": "a calculated one from the Alexandria database"}, "ground_state": {"method": "r²SCAN+U", "program": "dft", "energy_above_hull_meV_per_atom": 10, "magnetic_order": "antiferromagnetic", "kind_of_order_is_decided_in_this_method": false}, "notes_on_the_results": {"notes": ["The remaining notes are on the crystal's structure and ground state.", "The magnetic order is undecided, since the lowest states are too close to rank with confidence.", "The gap depends on the order: in r²SCAN+U and on the same k-points, another state, with a net moment of 2.0 μB per formula unit, has a gap that is 0.23 eV narrower.", "The electrons with a U may settle in several states, and this is the lowest that a search found in this cell.", "The ground state's band edges weren't searched for again with spin–orbit coupling, so its gap with that may be too wide."]}, "run_times": {"this_property": ["r²SCAN+U single point with density of states, 2 runs (40 atoms, 45 k-points, 360-point k-mesh for the density of states, spin-polarised): 6.9 to 12 min each on 16 vCPUs (Intel Xeon).", "Of these, the runs added for the analysis of the shells (methods run: r²SCAN+U) used 3.1 vCPU-hours.", "Of these, the runs added for the analysis of the band edges (methods run: r²SCAN+U) used 1.8 vCPU-hours.", "A calculation may also rest on runs that weren't added for it."]}}